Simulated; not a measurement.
{"material": "amorphous Hf₆₁Ba₃₉ oxynitride with 44% N", "nominal_atomic_percent": {"Ba": 16.81, "Hf": 26.3, "N": 25.03, "O": 31.86}, "how_its_cells_were_made": "The learned potential PET-MAD-S 1.6 cooled 6 melts of about 100 atoms (starting temperature 4500 K) at 99 K/ps, with its pressure corrected to DFT's, to 45% of their starting temperature, and then to 300 K in a few ps. VASP, in r²SCAN+rVV10 without spin, then relaxed each glass's atoms and volume at 0 K. Springs kept the hot anions from pairing. So fast a quench leaves more disorder than a real glass has, and the composition may really crystallise or unmix.", "cell": "Number 1 of 6. One cell's values scatter about the glass's.", "atoms_in_the_cell": {"Ba": 17, "Hf": 27, "N": 26, "O": 32}, "structure": {"method": "A learned potential's quench, last relaxed in r²SCAN+rVV10 by our DFT code.", "cubic_cell_side_angstrom": 12.095, "positions_angstrom": {"Ba": [[11.44, 8.5, 9.9], [4.57, 11.55, 1.72], [5.24, 1.02, 9.25], [10.47, 3.24, 0.13], [1.89, 7.08, 7.14], [3.03, 11.13, 4.98], [10.18, 7.3, 1.18], [2.02, 11.14, 9.04], [8.68, 9.48, 7.47], [5.43, 6.81, 6.79], [1.42, 4.44, 3.29], [9.72, 0.84, 9.4], [6.41, 2.37, 3.13], [7.74, 10.07, 0.27], [7.86, 9.17, 3.98], [3.29, 2.91, 0.34], [3.68, 2.83, 6.3]], "Hf": [[0.42, 1.38, 6.12], [7.8, 7.34, 10.13], [9.17, 0.11, 2.71], [11.6, 10.17, 3.17], [4.37, 8.15, 1.62], [11.11, 3.73, 7.64], [7.64, 2.79, 6.67], [4.74, 8.46, 10.37], [6.24, 5.72, 0.11], [1.3, 2.95, 9.54], [4.75, 5.39, 2.99], [11.92, 10.09, 6.29], [10.9, 6.77, 4.86], [0.37, 0.22, 12.09], [9.72, 0.3, 5.82], [8.91, 5.96, 7.36], [10.19, 3.34, 4.35], [1.74, 8.09, 3.56], [3.98, 4.66, 9.36], [7.37, 4.19, 9.78], [6.34, 0.04, 5.63], [7.11, 1.31, 11.83], [5.14, 10.04, 7.64], [2.62, 6.5, 11.4], [1.44, 9.25, 0.61], [7.67, 5.6, 4.07], [0.17, 1.13, 2.97]], "N": [[7.64, 0.58, 1.47], [5.56, 4.29, 10.76], [11.38, 3.39, 9.62], [11.31, 11.86, 4.53], [6.66, 5.46, 2.16], [10.54, 8.67, 5.52], [0.7, 10.46, 11.27], [10.79, 5.52, 6.53], [1.08, 9.55, 4.68], [9.67, 10.23, 2.33], [10.48, 2.25, 6.19], [4.76, 11.91, 7.02], [10.31, 1.95, 2.9], [8.05, 5.6, 11.2], [3.33, 8.56, 11.94], [3.71, 6.84, 9.7], [1.27, 2.03, 4.43], [10.47, 11.31, 7.31], [2.23, 4.6, 10.57], [0.26, 8.39, 2.2], [6.19, 7.69, 11.61], [3.61, 7.04, 3.27], [0.62, 11.43, 1.94], [0.92, 2.86, 7.44], [8.18, 11.96, 4.47], [8.27, 3.82, 4.77]], "O": [[2.92, 9.48, 2.25], [11.05, 4.9, 3.52], [5.73, 5.31, 4.72], [4.09, 5.95, 0.78], [6.37, 3.2, 8.14], [9.38, 7.34, 8.65], [10.64, 0.73, 11.77], [5.15, 1.26, 12.05], [0.64, 9.16, 7.86], [6.4, 8.61, 8.9], [6.61, 10.07, 6.19], [5.84, 9.37, 2.07], [5.22, 0.09, 4.0], [7.18, 5.91, 8.58], [0.85, 7.43, 11.71], [8.91, 3.96, 7.98], [7.88, 6.74, 5.85], [7.96, 0.88, 7.08], [3.74, 5.08, 7.41], [3.39, 2.74, 8.96], [3.78, 8.97, 6.81], [8.25, 2.65, 10.82], [3.93, 3.61, 2.84], [7.43, 11.97, 10.59], [9.21, 6.83, 3.52], [0.85, 6.61, 4.68], [6.11, 2.13, 5.59], [1.47, 1.26, 10.65], [0.78, 2.09, 1.26], [4.43, 10.33, 9.57], [9.14, 8.47, 11.08], [1.29, 11.79, 6.69]]}}, "density": {"method": "The volume that VASP's r²SCAN+rVV10 gave after the learned potential's quench.", "known_error": "It was 4% from the measured density (root mean square) in 45 oxide glasses and dense films.", "g_per_cm3": 7.54}, "thermal_conductivity": {"method": "Calculated by the harmonic theory of Allen and Feldman, in r²SCAN+rVV10 without spin, by our plane-wave PAW DFT code. That relaxed the cell's atoms again at its volume, to 0.003 eV/Å, and found its force constants by perturbation theory, at 500 eV and Γ. They were interpolated to 4×4×4 wavevectors, with the long-ranged forces of the Born charges. A mode's diffusivity sums its couplings to the others by the heat flux, and we gave that sum's delta function a Gaussian's standard deviation of 0.87 meV, which is four spacings of the lower half of the modes. The modes have Bose–Einstein statistics, and the structure is frozen at every temperature. Anharmonicity, the long free paths of sound waves, any electrons' heat and a film's interfaces are left out.", "known_error": "It usually reads low, and it failed its check on films. For about 55 bulk oxide glasses at room temperature, it gave a median 0.8 of the measured value, and 0.65 to 1.1 for eight in ten. About a quarter of those were measured as diffusivities, which we multiplied by our own heat capacities. For 19 oxide and nitride films the median was 0.8 too, but that range was 0.5 to 1.6, and it predicted the changes between one laboratory's films no better than assuming none. In–Zn and In–Ga–Zn oxides read 0.45 to 0.75, and no oxide of Hf or Zr could be checked. Other temperatures are nearly unchecked, and the cold values can be much lower still, as Si₃N₄'s was at 100 K.", "at_300_k_w_per_m_k": 0.533, "along_x_y_and_z_at_300_k_w_per_m_k": [0.525, 0.54, 0.534], "by_temperature_w_per_m_k": {"100 K": 0.321, "150 K": 0.4, "200 K": 0.459, "250 K": 0.502, "300 K": 0.533, "400 K": 0.571, "500 K": 0.592, "600 K": 0.604}}, "dielectric_response": {"method": "Perturbation theory in r²SCAN+rVV10 by our DFT code, on a shifted 2×2×2 mesh, with the ions' part from the harmonic modes at Γ. One soft mode can dominate that part in a cell.", "known_error": "These weren't themselves checked against measurements. In 356 oxide cells both constants were a median 2% above those of a method in VASP, whose static constant erred by about 25% against measured oxides. That one was 1.6 to 1.8 times too high for five of nine films with much La or Zr, and only 0.4 to 0.6 of the four highest measured constants, those of Nb₂O₅, SrTa₂O₆, LaLuO₃ and a bismuth borate.", "electronic_dielectric_constant": 4.72, "static_dielectric_constant": 16.8, "mean_born_charges_e": {"Ba": 2.81, "Hf": 4.05, "N": -2.97, "O": -2.49}}, "run_times": ["r²SCAN+rVV10 relaxation, perturbation theory with a field and Allen–Feldman sums in our DFT code (102 atoms): 1,183 s on 16 vCPUs (AMD EPYC)."]}